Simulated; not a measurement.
{"formula": "Zr5Ti", "space_group": "Amm2", "property": "plasma frequency and Fermi velocity", "method": {"name": "r²SCAN", "program": "The DFT code and BoltzTraP2 26.3.1", "known_error": "In our tests on 28 metals, its plasma frequencies missed the measured ones by 13% in the median and were mostly too high, most of all in the magnets Fe and FeSn, at 1.7 and 2.6 times the measured."}, "notes": ["BoltzTraP2 interpolated the bands from 651 irreducible k-points. The sums over the Fermi surface are at 300 K, without spin–orbit coupling. The plasma frequency is Drude's, unscreened. All electrons are taken to have one mean free path λ, which isn't calculated. Correlations that make electrons heavier are left out."], "caution": "The crystal's structure or ground state is in some doubt; see the notes after the results.", "values": {"plasma_frequency_eV": 3.45, "rms_fermi_velocity_1e5_m_per_s": 3.68, "resistivity_times_mean_free_path_1e-16_ohm_m2": 16.5, "lowest_plasma_frequency_eV": 2.84, "highest_plasma_frequency_eV": 3.73, "resistivity_times_mean_free_path_along_best_axis_1e-16_ohm_m2": 12.8, "resistivity_times_mean_free_path_along_worst_axis_1e-16_ohm_m2": 25.3}, "structure": {"cell": {"a": 5.066, "b": 3.208, "c": 16.598}, "sites": [["Zr", "2a", 0, 0, 0], ["Zr", "2a", 0, 0, 0.3298], ["Zr", "2a", 0, 0, 0.6607], ["Zr", "2b", 0.5, 0, 0.2141], ["Zr", "2b", 0.5, 0, 0.888], ["Ti", "2b", 0.5, 0, 0.5525]], "relaxed_in": "r²SCAN", "starting_structure": "a calculated one from the Alexandria database"}, "ground_state": {"method": "r²SCAN", "program": "dft", "energy_above_hull_meV_per_atom": 47, "magnetic_order": "none"}, "notes_on_the_results": {"notes": ["The plasma frequency is 3.73 eV along a, 3.70 along b and 2.84 along c, with a root mean square of 3.45. On their own k-mesh, these sums have 0.75 states per eV and atom at the Fermi level.", "The resistivity times λ is 12.8 × 10⁻¹⁶ Ω m² along a, 15.6 along b and 25.3 along c, with a harmonic mean of 16.5.", "The remaining notes are on the crystal's structure and ground state.", "Another structure of this formula, one from Alexandria in space group P-62m, lies 10 meV per atom below the crystal."]}, "run_times": {"this_property": ["r²SCAN single point with band energies (6 atoms, 336 k-points, bands at 108 k-points): 27 s on 4 vCPUs (AMD EPYC).", "r²SCAN single point with band energies, 4 runs (6 atoms, 336 k-points): from 12 s (bands at 265 k-points) to 19 s (bands at 651 k-points) on 16 vCPUs (AMD EPYC), summing to 56 s.", "BoltzTraP2, band interpolation and Boltzmann transport, 3 runs (6 atoms, 11 bands): from 3 s (108 irreducible k-points) to 5 s (651 irreducible k-points) on 4 vCPUs (AMD EPYC), summing to 11 s.", "Together these used 17 vCPU-minutes."]}}